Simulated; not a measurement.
{"formula": "MgV4Sb2(PO4)6", "space_group": "C2", "property": "band gap", "method": {"name": "HSE06, without phonons or spin–orbit coupling, but for the values that name the coupling", "program": "dft", "known_error": "In our tests on seven magnetic oxides of Ti or V, HSE06's gap was 0.9 to 2.2 eV wider than the measured one."}, "notes": ["Whether the gap is direct is judged in the zone of the magnetic cell, which is twice as large as the crystal's primitive cell and folds its bands.", "HSE06 can hold up moments and open a false gap in a compound that is really a metal, as many with one d electron or a mixed valence are.", "That is with the moments along c, and is only an estimate, since a magnet's band edges may be other states in the two methods.", "The remaining notes are on the crystal's structure and ground state.", "r²SCAN+U can choose the wrong magnetic order, or give one to a crystal that really has none."], "caution": "The crystal's structure or ground state is in some doubt; see the notes after the results.", "structure": {"cell": {"a": 15.161, "b": 8.733, "c": 8.775, "beta": 123.71}, "sites": [["Mg", "2a", 0, -0.0013, 0], ["V", "4c", 0.0987, 0.3992, 0.2993], ["V", "4c", 0.1051, 0.8894, 0.8133], ["Sb", "4c", 0.2282, 0.383, 0.7133], ["P", "2a", 0, 0.684, 0], ["P", "2b", 0, 0.5979, 0.5], ["P", "4c", 0.144, 0.2529, 0.0011], ["P", "4c", 0.1433, 0.0372, 0.4741], ["O", "4c", 0.0442, 0.3094, 0.8262], ["O", "4c", 0.0517, 0.9957, 0.2803], ["O", "4c", 0.0582, 0.5918, 0.1754], ["O", "4c", 0.0607, 0.6828, 0.6765], ["O", "4c", 0.082, 0.4821, 0.5014], ["O", "4c", 0.0826, 0.797, 0.0109], ["O", "4c", 0.1352, 0.986, 0.6272], ["O", "4c", 0.1376, 0.0748, 0.0143], ["O", "4c", 0.1544, 0.3128, 0.1738], ["O", "4c", 0.1581, 0.2185, 0.4902], ["O", "4c", 0.2403, 0.2999, 0.9989], ["O", "4c", 0.2457, 0.9742, 0.489]], "relaxed_in": "r²SCAN+U (U = 1 eV on V)", "starting_structure": "a calculated one from the Materials Project"}, "values": {"band_gap_eV": 1.34, "gap_type": "direct", "least_direct_gap_eV": 1.34, "band_gap_with_spin_orbit_eV": 1.34, "sizes_of_the_largest_moments_within_atomic_spheres_μB": {"V": 2.23}}, "ground_state": {"method": "r²SCAN+U", "program": "dft", "energy_above_hull_meV_per_atom": 119, "band_gap_eV": 0.26, "band_gap_with_spin_orbit_eV": 0.26, "magnetic_order": "antiferromagnetic"}, "notes_on_the_results": {"notes": ["Spin–orbit coupling doesn't change the gap in r²SCAN+U on this structure, and so is taken not to change HSE06's.", "The coupling changes the ground state's gap by at most a third, and on average narrows its direct gaps by under a third of the least one, so the bands are taken not to be inverted by it.", "The remaining notes are on the crystal's structure and ground state.", "The ground state's band edges weren't searched for again with spin–orbit coupling, so its gap with that may be too wide."]}, "run_times": {"this_property": ["HSE06 single point with band energies, 2 runs (74 atoms, 4 k-points, bands at 5 k-points, spin-polarised): 2.0 to 2.2 min each on 32 vCPUs (AMD EPYC)."]}}